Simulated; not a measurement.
{"formula": "FePO4", "space_group": "P2_1/c", "property": "infrared spectrum", "method": {"name": "r²SCAN+U (U = 2.5 eV on Fe), from the harmonic vibrations at Γ and the Born charges, with those charges from Berry phases, and with the electronic permittivity in HSE06", "program": "dft", "known_error": "In our tests of r²SCAN on 200 measured infrared and Raman lines of 41 crystals, half of the frequencies were within 1.6% and nine in ten within 7%, soft ones worst, but no intensity was compared with a measurement; none of those tests was on a magnet."}, "notes": ["In our tests HSE06's electronic permittivity was 5% below the measured one in MnO, and 7 to 25% below PBEsol+U's in four oxides.", "By symmetry, the optical modes are 18Ag + 18Bg, seen in Raman spectra alone; and 17Au + 16Bu, seen in infrared spectra alone.", "Only a few kinds of bond are examined in naming a mode's motion, so it may also stretch others.", "The lines are at their harmonic, transverse frequencies. Stability away from Γ wasn't calculated. Intensities are areas, averaged over directions and for a mole of the formula as it's written. A relative one has the largest as 100, and is null where symmetry forbids the line. Brackets give the direction of the field that is absorbed. Only the main shares of the kinetic energy are given.", "The remaining notes are on the crystal's structure and ground state.", "A real form can lie above another if it is made at high pressure or temperature. DFT can also misrank two forms, as r²SCAN puts rutile above anatase, and hcp Co above bcc.", "In our tests on oxides, the gap in r²SCAN with a U missed measured ones by 0.5 eV on average, and was about as often too wide as too narrow.", "r²SCAN+U can choose the wrong magnetic order, or give one to a crystal that really has none."], "caution": "Some of these results are doubtful; see the notes after them.", "structure": {"cell": {"a": 5.546, "b": 7.476, "c": 9.274, "beta": 120.07}, "sites": [["Fe", "4e", 0.1715, 0.1919, 0.0603], ["P", "4e", 0.1852, 0.5435, 0.2715], ["O", "4e", 0.0138, 0.1395, 0.3891], ["O", "4e", 0.0462, 0.5253, 0.3829], ["O", "4e", 0.2455, 0.145, 0.737], ["O", "4e", 0.4527, 0.6505, 0.3716]], "relaxed_in": "r²SCAN+U (U = 2.5 eV on Fe)", "starting_structure": "a measured one from the Crystallography Open Database"}, "values": {"infrared_active_lines": 33, "strongest_line_cm-1": 1047, "its_intensity_km_per_mol": 1232, "total_intensity_km_per_mol": 6775, "highest_polar_longitudinal_frequency_cm-1": 1241, "lines": [{"frequency_cm-1": 91, "symmetry": "Ag", "relative_intensity": null, "raman_active": true, "kinetic_energy": "O 66%, P 17%, Fe 16%"}, {"frequency_cm-1": 93, "symmetry": "Au (∥ b)", "relative_intensity": 0, "raman_active": false, "kinetic_energy": "O 55%, Fe 37%"}, {"frequency_cm-1": 109, "symmetry": "Bu (⊥ b)", "relative_intensity": 0, "raman_active": false, "kinetic_energy": "O 77%, Fe 17%", "motion": "turns PO₄ groups"}, {"frequency_cm-1": 109, "symmetry": "Bg", "relative_intensity": null, "raman_active": true, "kinetic_energy": "O 57%, Fe 32%"}, {"frequency_cm-1": 113, "symmetry": "Bg", "relative_intensity": null, "raman_active": true, "kinetic_energy": "O 79%", "motion": "turns PO₄ groups"}, {"frequency_cm-1": 127, "symmetry": "Ag", "relative_intensity": null, "raman_active": true, "kinetic_energy": "O 54%, Fe 28%, P 18%", "motion": "shifts PO₄ groups"}, {"frequency_cm-1": 135, "symmetry": "Bg", "relative_intensity": null, "raman_active": true, "kinetic_energy": "O 65%, Fe 22%"}, {"frequency_cm-1": 137, "symmetry": "Au (∥ b)", "relative_intensity": 0, "raman_active": false, "kinetic_energy": "O 80%, P 15%"}, {"frequency_cm-1": 144, "symmetry": "Bu (⊥ b)", "relative_intensity": 3, "raman_active": false, "kinetic_energy": "O 94%", "motion": "turns PO₄ groups"}, {"frequency_cm-1": 145, "symmetry": "Ag", "relative_intensity": null, "raman_active": true, "kinetic_energy": "O 68%, Fe 29%", "motion": "turns PO₄ groups"}, {"frequency_cm-1": 177, "symmetry": "Au (∥ b)", "relative_intensity": 0, "raman_active": false, "kinetic_energy": "O 69%, Fe 27%", "motion": "turns PO₄ groups"}, {"frequency_cm-1": 178, "symmetry": "Ag", "relative_intensity": null, "raman_active": true, "kinetic_energy": "O 73%, Fe 23%", "motion": "turns PO₄ groups"}, {"frequency_cm-1": 181, "symmetry": "Bg", "relative_intensity": null, "raman_active": true, "kinetic_energy": "O 52%, Fe 37%"}, {"frequency_cm-1": 190, "symmetry": "Ag", "relative_intensity": null, "raman_active": true, "kinetic_energy": "Fe 53%, O 36%"}, {"frequency_cm-1": 199, "symmetry": "Bu (⊥ b)", "relative_intensity": 0, "raman_active": false, "kinetic_energy": "Fe 50%, O 43%"}, {"frequency_cm-1": 199, "symmetry": "Au (∥ b)", "relative_intensity": 2, "raman_active": false, "kinetic_energy": "O 84%"}, {"frequency_cm-1": 207, "symmetry": "Bg", "relative_intensity": null, "raman_active": true, "kinetic_energy": "O 81%", "motion": "turns PO₄ groups"}, {"frequency_cm-1": 213, "symmetry": "Au (∥ b)", "relative_intensity": 5, "raman_active": false, "kinetic_energy": "O 67%, Fe 23%"}, {"frequency_cm-1": 221, "symmetry": "Ag", "relative_intensity": null, "raman_active": true, "kinetic_energy": "O 68%, Fe 16%, P 16%"}, {"frequency_cm-1": 235, "symmetry": "Bu (⊥ b)", "relative_intensity": 6, "raman_active": false, "kinetic_energy": "O 61%, Fe 35%"}, {"frequency_cm-1": 260, "symmetry": "Bg", "relative_intensity": null, "raman_active": true, "kinetic_energy": "Fe 51%, O 40%"}, {"frequency_cm-1": 273, "symmetry": "Ag", "relative_intensity": null, "raman_active": true, "kinetic_energy": "O 62%, Fe 36%"}, {"frequency_cm-1": 288, "symmetry": "Bg", "relative_intensity": null, "raman_active": true, "kinetic_energy": "O 68%, Fe 24%"}, {"frequency_cm-1": 298, "symmetry": "Au (∥ b)", "relative_intensity": 15, "raman_active": false, "kinetic_energy": "O 61%, Fe 36%"}, {"frequency_cm-1": 298, "symmetry": "Bu (⊥ b)", "relative_intensity": 5, "raman_active": false, "kinetic_energy": "O 78%"}, {"frequency_cm-1": 321, "symmetry": "Au (∥ b)", "relative_intensity": 6, "raman_active": false, "kinetic_energy": "O 57%, Fe 36%"}, {"frequency_cm-1": 331, "symmetry": "Ag", "relative_intensity": null, "raman_active": true, "kinetic_energy": "O 60%, Fe 33%"}, {"frequency_cm-1": 341, "symmetry": "Bu (⊥ b)", "relative_intensity": 31, "raman_active": false, "kinetic_energy": "O 51%, Fe 48%"}, {"frequency_cm-1": 352, "symmetry": "Au (∥ b)", "relative_intensity": 4, "raman_active": false, "kinetic_energy": "O 56%, Fe 41%"}, {"frequency_cm-1": 352, "symmetry": "Bg", "relative_intensity": null, "raman_active": true, "kinetic_energy": "O 64%, Fe 31%"}, {"frequency_cm-1": 355, "symmetry": "Bu (⊥ b)", "relative_intensity": 28, "raman_active": false, "kinetic_energy": "O 65%, Fe 33%"}, {"frequency_cm-1": 358, "symmetry": "Ag", "relative_intensity": null, "raman_active": true, "kinetic_energy": "O 66%, Fe 30%"}, {"frequency_cm-1": 374, "symmetry": "Bu (⊥ b)", "relative_intensity": 1, "raman_active": false, "kinetic_energy": "O 96%", "motion": "bends PO₄ groups"}, {"frequency_cm-1": 382, "symmetry": "Bg", "relative_intensity": null, "raman_active": true, "kinetic_energy": "Fe 49%, O 41%"}, {"frequency_cm-1": 401, "symmetry": "Bg", "relative_intensity": null, "raman_active": true, "kinetic_energy": "O 94%", "motion": "bends PO₄ groups"}, {"frequency_cm-1": 411, "symmetry": "Ag", "relative_intensity": null, "raman_active": true, "kinetic_energy": "O 94%", "motion": "bends PO₄ groups"}, {"frequency_cm-1": 422, "symmetry": "Au (∥ b)", "relative_intensity": 0, "raman_active": false, "kinetic_energy": "O 74%, Fe 22%", "motion": "bends PO₄ groups"}, {"frequency_cm-1": 436, "symmetry": "Ag", "relative_intensity": null, "raman_active": true, "kinetic_energy": "O 92%", "motion": "bends PO₄ groups"}, {"frequency_cm-1": 457, "symmetry": "Bg", "relative_intensity": null, "raman_active": true, "kinetic_energy": "O 91%", "motion": "bends PO₄ groups"}, {"frequency_cm-1": 458, "symmetry": "Au (∥ b)", "relative_intensity": 18, "raman_active": false, "kinetic_energy": "O 89%", "motion": "bends PO₄ groups"}, {"frequency_cm-1": 469, "symmetry": "Bu (⊥ b)", "relative_intensity": 2, "raman_active": false, "kinetic_energy": "O 90%", "motion": "bends PO₄ groups"}, {"frequency_cm-1": 533, "symmetry": "Au (∥ b)", "relative_intensity": 0, "raman_active": false, "kinetic_energy": "O 63%, P 35%", "motion": "bends PO₄ groups"}, {"frequency_cm-1": 537, "symmetry": "Bg", "relative_intensity": null, "raman_active": true, "kinetic_energy": "O 52%, P 44%", "motion": "bends PO₄ groups"}, {"frequency_cm-1": 541, "symmetry": "Bu (⊥ b)", "relative_intensity": 0, "raman_active": false, "kinetic_energy": "O 55%, P 35%", "motion": "bends PO₄ groups"}, {"frequency_cm-1": 550, "symmetry": "Ag", "relative_intensity": null, "raman_active": true, "kinetic_energy": "O 52%, P 40%", "motion": "bends PO₄ groups"}, {"frequency_cm-1": 584, "symmetry": "Au (∥ b)", "relative_intensity": 0, "raman_active": false, "kinetic_energy": "O 52%, P 40%", "motion": "bends PO₄ groups"}, {"frequency_cm-1": 596, "symmetry": "Ag", "relative_intensity": null, "raman_active": true, "kinetic_energy": "O 56%, P 35%", "motion": "bends PO₄ groups"}, {"frequency_cm-1": 602, "symmetry": "Bu (⊥ b)", "relative_intensity": 2, "raman_active": false, "kinetic_energy": "O 50%, P 39%", "motion": "bends PO₄ groups"}, {"frequency_cm-1": 609, "symmetry": "Bg", "relative_intensity": null, "raman_active": true, "kinetic_energy": "O 58%, P 35%", "motion": "bends PO₄ groups"}, {"frequency_cm-1": 624, "symmetry": "Au (∥ b)", "relative_intensity": 6, "raman_active": false, "kinetic_energy": "O 60%, P 34%", "motion": "bends PO₄ groups"}, {"frequency_cm-1": 640, "symmetry": "Ag", "relative_intensity": null, "raman_active": true, "kinetic_energy": "O 58%, P 32%", "motion": "bends PO₄ groups"}, {"frequency_cm-1": 643, "symmetry": "Bu (⊥ b)", "relative_intensity": 6, "raman_active": false, "kinetic_energy": "O 69%, P 24%", "motion": "bends PO₄ groups"}, {"frequency_cm-1": 644, "symmetry": "Bg", "relative_intensity": null, "raman_active": true, "kinetic_energy": "O 67%, P 25%", "motion": "bends PO₄ groups"}, {"frequency_cm-1": 881, "symmetry": "Bu (⊥ b)", "relative_intensity": 96, "raman_active": false, "kinetic_energy": "O 65%, P 35%", "motion": "stretches P–O antisymmetrically"}, {"frequency_cm-1": 883, "symmetry": "Au (∥ b)", "relative_intensity": 0, "raman_active": false, "kinetic_energy": "O 65%, P 35%", "motion": "stretches P–O antisymmetrically"}, {"frequency_cm-1": 939, "symmetry": "Ag", "relative_intensity": null, "raman_active": true, "kinetic_energy": "O 71%, P 29%", "motion": "stretches P–O antisymmetrically"}, {"frequency_cm-1": 953, "symmetry": "Bg", "relative_intensity": null, "raman_active": true, "kinetic_energy": "O 72%, P 28%", "motion": "stretches P–O antisymmetrically"}, {"frequency_cm-1": 1047, "symmetry": "Ag", "relative_intensity": null, "raman_active": true, "kinetic_energy": "O 63%, P 37%", "motion": "stretches P–O antisymmetrically"}, {"frequency_cm-1": 1047, "symmetry": "Bu (⊥ b)", "relative_intensity": 100, "raman_active": false, "kinetic_energy": "O 76%, P 24%", "motion": "stretches P–O"}, {"frequency_cm-1": 1048, "symmetry": "Au (∥ b)", "relative_intensity": 69, "raman_active": false, "kinetic_energy": "O 65%, P 35%", "motion": "stretches P–O antisymmetrically"}, {"frequency_cm-1": 1057, "symmetry": "Bg", "relative_intensity": null, "raman_active": true, "kinetic_energy": "O 80%, P 19%", "motion": "stretches P–O"}, {"frequency_cm-1": 1059, "symmetry": "Ag", "relative_intensity": null, "raman_active": true, "kinetic_energy": "O 71%, P 29%", "motion": "stretches P–O antisymmetrically"}, {"frequency_cm-1": 1066, "symmetry": "Bu (⊥ b)", "relative_intensity": 88, "raman_active": false, "kinetic_energy": "O 83%, P 17%", "motion": "stretches P–O"}, {"frequency_cm-1": 1077, "symmetry": "Au (∥ b)", "relative_intensity": 9, "raman_active": false, "kinetic_energy": "O 92%", "motion": "stretches P–O"}, {"frequency_cm-1": 1079, "symmetry": "Bg", "relative_intensity": null, "raman_active": true, "kinetic_energy": "O 72%, P 27%", "motion": "stretches P–O antisymmetrically"}, {"frequency_cm-1": 1083, "symmetry": "Ag", "relative_intensity": null, "raman_active": true, "kinetic_energy": "O 89%", "motion": "stretches P–O"}, {"frequency_cm-1": 1152, "symmetry": "Au (∥ b)", "relative_intensity": 42, "raman_active": false, "kinetic_energy": "O 69%, P 31%", "motion": "stretches P–O antisymmetrically"}, {"frequency_cm-1": 1178, "symmetry": "Bu (⊥ b)", "relative_intensity": 1, "raman_active": false, "kinetic_energy": "O 64%, P 36%", "motion": "stretches P–O antisymmetrically"}, {"frequency_cm-1": 1206, "symmetry": "Bg", "relative_intensity": null, "raman_active": true, "kinetic_energy": "O 67%, P 33%", "motion": "stretches P–O antisymmetrically"}]}, "ground_state": {"method": "r²SCAN+U", "program": "dft", "energy_above_hull_meV_per_atom": 11, "magnetic_order": "antiferromagnetic"}, "notes_on_the_results": {"notes": ["The second strongest line, at 881 cm⁻¹, is 96% as strong as the strongest, so a small error could make them change places.", "The Born charges, as means over directions and each element's atoms, are 3.58 for Fe, 4.55 for P and −2.03 for O. A line's dipole needn't follow from the mean Born charges, since their principal values run from −3.96 to −0.97 for O.", "The remaining notes are on the crystal's structure and ground state.", "The crystal lies 11 meV per atom above another structure of this formula, one from the Materials Project in space group P-1."]}, "run_times": {"this_property": ["r²SCAN+U finite-difference Γ-point phonons with their ground state (48 atoms, 18 k-points, spin-polarised): 42 min on 16 vCPUs (AMD EPYC).", "r²SCAN+U single point with Berry-phase polarisation, 4 runs (48 atoms, 3×3×3 k-mesh, spin-polarised): 22 to 32 s each on one H100 GPU, summing to 1.9 min.", "r²SCAN+U single point with Berry-phase polarisation, 33 runs (48 atoms, 3×3×3 k-mesh, spin-polarised): 3.5 to 19 min each on 16 vCPUs, summing to 3.1 h.", "HSE06 single point (48 atoms, 6 k-points, spin-polarised): 34 s on 16 vCPUs (AMD EPYC).", "HSE06 DFPT permittivity and Born charges with their ground state (48 atoms, 6 k-points, spin-polarised): 16 min on 32 vCPUs (AMD EPYC).", "Together these used 69 vCPU-hours and 1.9 min of an H100."]}}